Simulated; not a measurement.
{"material": "amorphous As₄₀Ge₂₀Te₄₀", "nominal_atomic_percent": {"As": 40.0, "Ge": 20.0, "Te": 40.0}, "how_its_cells_were_made": "A learned potential (a NEP) cooled 6 melts of about 100 atoms (starting temperature 1200 K) at 0.7 K/ps, under 0.3 GPa, and another, PET-MAD, annealed them. VASP, in r²SCAN+rVV10 without spin, then relaxed each glass's atoms and volume at 0 K. The melts were cooled under a load, which was chosen to bring six trial glasses near their measured densities. So fast a quench leaves more disorder than a real glass has, and the composition may really crystallise or unmix.", "cells": 6, "density": {"method": "The volume that VASP's r²SCAN+rVV10 gave after the learned potential's quench.", "known_error": "It was about 4% under the measured density in 32 chalcogenide glasses and films.", "g_per_cm3": 5.18}, "thermal_conductivity": {"method": "Calculated by the harmonic theory of Allen and Feldman, in r²SCAN+rVV10 without spin, by our plane-wave PAW DFT code. That relaxed each cell's atoms again at its volume, to 0.003 eV/Å, and found its force constants by perturbation theory, at 300 eV and Γ. They were interpolated to 4×4×4 wavevectors, with the long-ranged forces of the Born charges. Those forces are left out in cells 1, 2, 4 and 6, and the levels there are smeared by 0.05 eV. A mode's diffusivity sums its couplings to the others by the heat flux, and we gave that sum's delta function a Gaussian's standard deviation of 0.35 to 0.38 meV, which is four spacings of the lower half of the modes. The modes have Bose–Einstein statistics, and the structure is frozen at every temperature. Anharmonicity, the long free paths of sound waves, any electrons' heat and a film's interfaces are left out.", "known_error": "It usually reads low, and it failed its check on changes. For about 35 chalcogenide glasses and films at room temperature, it gave a median of about 0.75 of the measured value, and 0.6 to 1.15 for eight in ten. Most bulk selenides read about 0.7, as did Ge₂Sb₂Te₅, the best-measured film, while one laboratory's films and two Te-rich glasses mostly read high. It followed the changes among bulk Ge–Ga–Se glasses, but among like tellurides it did worse than assuming none. Other temperatures are unchecked, and many such glasses soften or crystallise below 600 K.", "numerical_tests": "In tests on about ten chalcogenide cells, another k-point moved the value at 300 K by up to 4%, and the recommended 500 eV by about 1% at most. Leaving out the Born charges' forces lowered it by 2 to 6%. VASP's force constants, with our own sum, gave 7% more in one cell. Twice the atoms moved GeSe₂'s by −1 ± 3%.", "cautions": ["Some of these results are doubtful; see the notes after them."], "at_300_k_w_per_m_k": 0.136, "its_standard_error_over_the_cells": 0.004, "by_cell_at_300_k_w_per_m_k": {"1": 0.143, "2": 0.132, "3": 0.12, "4": 0.144, "5": 0.134, "6": 0.141}, "thermal_diffusivity_at_300_k_mm2_per_s": 0.104, "by_temperature_w_per_m_k": {"100 K": 0.125, "150 K": 0.131, "200 K": 0.134, "250 K": 0.135, "300 K": 0.136, "400 K": 0.136, "500 K": 0.137, "600 K": 0.137}, "notes_on_the_results": {"cautions": ["In cell 5, some interpolated modes away from Γ are imaginary, and are left out.", "Cell 2: Its response to a field was very uneven, or off by over 10% by the program's estimate, so it was run again without the field."]}}, "minimum_thermal_conductivity": {"method": "Cahill and Pohl's formula, for comparison, with the speeds of sound from Voigt's averages of VASP's r²SCAN+rVV10 elastic constants. For those a learned potential proposed how the ions follow a strain.", "known_error": "It reads high. For about 35 chalcogenides, the value at 300 K was a median 1.3 times the measured one, and 1.1 to 2.1 for eight in ten. Such cells' Young's moduli average about 14% under the measured ones, so the speeds are probably a little low.", "longitudinal_and_transverse_speeds_km_per_s": [2.42, 1.33], "at_300_k_w_per_m_k": 0.28, "at_high_temperature_w_per_m_k": 0.29}, "thermodynamics": {"method": "Our harmonic sums over the same r²SCAN+rVV10 modes of our DFT code, at constant volume.", "known_error": "They weren't checked against measurements. They leave out anharmonicity, expansion, the glass transition and the configurational entropy.", "heat_capacity_j_per_g_k": {"100 K": 0.192, "150 K": 0.224, "200 K": 0.238, "250 K": 0.246, "300 K": 0.25, "400 K": 0.255, "500 K": 0.257, "600 K": 0.258}, "vibrational_entropy_at_300_k_j_per_k_and_mole_of_atoms": 43.1, "zero_point_energy_mev_per_atom": 24.0}, "vibrations": {"method": "Our sums over the same harmonic r²SCAN+rVV10 modes and Allen–Feldman diffusivities of our DFT code, with the cells pooled. A participation ratio is 1 where all atoms share a mode's energy equally.", "known_error": "They weren't checked against measurements. In four cells of various glasses, VASP's wavenumbers agreed within about 5 cm⁻¹ (root mean square). So small a cell describes the lowest band poorly, and overstates a localised mode's participation ratio.", "columns": ["per cent of the modes", "their mean diffusivity in mm²/s", "per cent of the conductivity at 300 K", "their mean participation ratio at Γ", "per cent of the infrared intensity at Γ, by the Born charges of cells 3 and 5"], "by_wavenumber_per_cm": {"0 to 20": [2.4, 0.504, 11.9, 0.31, 0.5], "20 to 40": [9.2, 0.283, 26.1, 0.39, 2.9], "40 to 60": [12.5, 0.194, 24.1, 0.41, 6.1], "60 to 80": [12.6, 0.143, 17.8, 0.43, 6.8], "80 to 100": [9.8, 0.09, 8.7, 0.4, 4.6], "100 to 120": [5.7, 0.045, 2.5, 0.25, 4.4], "120 to 140": [4.4, 0.027, 1.1, 0.15, 7.6], "140 to 160": [4.5, 0.021, 0.9, 0.14, 8.8], "160 to 180": [5.4, 0.016, 0.8, 0.11, 9.5], "180 to 200": [7.3, 0.02, 1.4, 0.14, 15.4], "200 to 220": [9.6, 0.024, 2.2, 0.17, 15.1], "220 to 240": [8.7, 0.021, 1.7, 0.15, 9.8], "240 to 260": [6.1, 0.014, 0.8, 0.11, 6.9], "260 to 280": [1.8, 0.006, 0.1, 0.05, 1.5]}}, "run_times": ["r²SCAN+rVV10 relaxation, perturbation theory and Allen–Feldman sums in our DFT code, 4 runs (100 atoms): 828 to 986 s each on 16 vCPUs (AMD EPYC).", "r²SCAN+rVV10 relaxation, perturbation theory with a field and Allen–Feldman sums in our DFT code, 3 runs (100 atoms): 1,023 to 1,152 s each on 16 vCPUs (AMD EPYC)."]}